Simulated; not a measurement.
{"formula": "CaMgSnF6", "space_group": "P312", "property": "orbital make-up of the electronic states", "method": {"name": "r²SCAN, with Löwdin's projections of the states", "program": "our DFT code", "known_error": "In our tests on 61 crystals, our DFT code and VASP agreed within 0.05 eV on a centre and 1 point on a share nine times in ten, but another choice of orbitals often changes a share by 10 to 60% of itself, and typically moves a centre by 0.1 eV, or by 0.3 for an early metal's d and 0.7 for a metal's p."}, "notes": ["Our DFT code projects the states on free atoms' orbitals, made orthogonal by Löwdin's method, and our own script averages over energy, so counts and shares are approximate.", "A shell's centre is the mean energy of the middle 80% of its filled states, over all its element's atoms, and its marks are the means around their 10% and 90% points. Its count includes its share of the bonds, so a formally empty shell has one too.", "What a shell has below the lowest energy that is counted, as in the 2s bands of N, O and F, is left out, so its count can be short.", "Energies are from the valence-band top, and states are counted down to −12 eV, or −17 for Sn 5s. A shell may have gaps between its marks, so its centre is a mean and needn't be a level. Weight in a distant band can pull a mark far out, and the centre too.", "The shares of the highest filled and the lowest empty state are means over any states that are degenerate with them. Those within 0.3 eV can differ, since a flatter band nearby can outweigh that state.", "The rest of the states lies in shells that aren't named, such as most elements' outer s, or in no orbital, as between the atoms. Most metals' empty p shells aren't projected on, so their neighbours' counts and shares take in part of that weight.", "The empty d shell of Ca is projected on for the shares, and not for the counts.", "The d shell of Ca is wide enough to take in part of the neighbours' states, so its weight in the filled states can be too high.", "These states are calculated without spin–orbit coupling, which would split Sn 5p.", "The remaining notes are on the crystal's structure and ground state.", "The gap of a halide in r²SCAN is typically 25 to 35% too narrow, by our tests."], "values": {"filled_shells": {"Sn 5s": {"electrons_per_atom": 1.9, "centre_eV": -3.04, "lower_mark_eV": -6.5, "upper_mark_eV": -0.2}, "Sn 5p": {"electrons_per_atom": 0.7, "centre_eV": -4.4, "lower_mark_eV": -5.1, "upper_mark_eV": -3.7}, "F 2p": {"electrons_per_atom": 5.8, "centre_eV": -3.64, "lower_mark_eV": -4.9, "upper_mark_eV": -2.8}}, "shares_within_0.3_eV_of_the_valence_band_top_percent": {"Sn 5s": 50, "F 2p": 45, "Ca 3d": 1, "the rest": 3}, "shares_within_0.3_eV_of_the_conduction_band_bottom_percent": {"Sn 5p": 69, "F 2p": 9, "Ca 3d": 1, "the rest": 21}, "shares_of_the_highest_filled_state_percent": {"Sn 5s": 48, "F 2p": 47, "Ca 3d": 2, "the rest": 2}, "shares_of_the_lowest_empty_state_percent": {"Sn 5p": 68, "F 2p": 8, "Ca 3d": 1, "the rest": 23}}, "structure": {"cell": {"a": 5.619, "c": 4.94}, "sites": [["Ca", "1a", 0, 0, 0], ["Mg", "1c", "1/3", "2/3", 0], ["Sn", "1f", "2/3", "1/3", 0.5], ["F", "6l", 0.0376, 0.3654, 0.2215]], "relaxed_in": "r²SCAN", "starting_structure": "a calculated one from the Alexandria database"}, "ground_state": {"method": "r²SCAN", "program": "our DFT code", "energy_above_hull_meV_per_atom": 123, "magnetic_order": "none"}, "run_times": {"this_property": ["Our DFT code, r²SCAN single point with density of states, 2 runs (9 atoms, 5×5×5 k-mesh, 1,584-point k-mesh for the density of states): 12 s each on 16 vCPUs (AMD EPYC).", "Of these, the runs added for the analysis of the shells (methods run: r²SCAN) used 3.2 vCPU-minutes.", "Of these, the runs added for the analysis of the band edges (methods run: r²SCAN) used 3.2 vCPU-minutes.", "A calculation may also rest on runs that weren't added for it."]}}